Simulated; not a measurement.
{"material": "amorphous Hf₀.₈Si₀.₂O₂ on GaN", "family": "amorphous insulators on GaN and silicon carbide", "design": {"channel": "GaN", "host": "Hf", "guest": "Si", "share": 0.2, "nitrogen": 0}, "what": "one periodic stack of amorphous Hf₀.₈Si₀.₂O₂ and GaN(0001), with two interfaces", "formula": "Ga120Hf28H18N120O79Si7", "method": "Quenched from the melt with the learned potential PET-MAD, and partly relaxed in r²SCAN with the channel's inner planes held. The barriers use this stack's line-up, HSE06 edges for the channel, and dielectric-dependent PBE0 edges for the vibrating glass. The channel is two mirrored halves, whose backs are capped with hydrogen and face each other across a gap.", "check_against_measurements": {"summary": "Barriers for holes were compared with 18 photoemission values from three groups, mostly of simple oxides on GaN. A change of insulator within one group's values was 0.63 eV off, against 1.03 eV for predicting no change, but among the metal oxides alone it was hardly better than predicting no change. Barriers for electrons failed the same check (1.6 eV off, no better than no change), and oxynitrides, the interface's own dipole and the other properties are unchecked.", "properties": {"barrier for holes": {"bar": "missed, with an error in a change of 0.63 eV, where 0.5 was allowed and predicting no change gives 1.03", "least_change_taken_as_resolved": "0.65 eV"}}, "failed": {"barrier for electrons": "an error in a change of 1.63 eV, against a bar of 0.50 and 1.60 for predicting no change"}}, "caveats": ["The hybrid's gaps of these glasses can miss those of real films by about 2 eV either way. Silica's is 9.9 eV against a measured 8.9 (Afanas'ev and Stesmans, 2000), and MgO's barriers on GaN are 2.3 eV for holes and 0.1 for electrons, against a measured 1.2 and 2.8 (Supardan and colleagues, 2019)."], "caution": "Some of these results are doubtful; see the notes after them.", "against_photoemission": "This very pair wasn't compared. In the check's HfO₂ on GaN, the barrier for holes is 0.31 eV above the median of 2 series of measurements (whose values span 1.3 eV). This design may miss by another amount.", "quench_ps": 13.8, "barriers_ev": {"electrons": 2.502, "holes": 0.942}, "r2scan_gap_at_one_k_point_ev": 1.438, "largest_force_left_ev_angstrom": 0.096, "structure_from_learned_potential": {"lattice_angstrom": [[9.567, 5.524, 0.0], [-9.567, 5.524, 0.0], [0.0, 0.0, 44.59]], "sites_fractional": [["Ga", 0.9935, 0.4935, 0.6271], ["Ga", 0.1644, 0.8313, 0.6262], ["Ga", 0.0024, 0.0033, 0.6267], ["Ga", 0.1613, 0.3294, 0.6293], ["Ga", 0.3229, 0.6627, 0.6288], ["Ga", 0.3396, 0.1718, 0.6269], ["Ga", 0.4883, 0.4979, 0.6296], ["Ga", 0.6657, 0.8356, 0.6228], ["Ga", 0.4976, 0.0031, 0.6276], ["Ga", 0.667, 0.3407, 0.6303], ["Ga", 0.8372, 0.6732, 0.6305], ["Ga", 0.8264, 0.163, 0.6285], ["N", 0.1595, 0.6621, 0.6135], ["N", 0.3309, 0.9999, 0.6133], ["N", 0.1697, 0.1675, 0.614], ["N", 0.3249, 0.4987, 0.6141], ["N", 0.4957, 0.8317, 0.6155], ["N", 0.5039, 0.3417, 0.6144], ["N", 0.6633, 0.6654, 0.6169], ["N", 0.8331, 0.9997, 0.6133], ["N", 0.6629, 0.1722, 0.6145], ["N", 0.8321, 0.5057, 0.615], ["N", 0.9996, 0.8356, 0.6137], ["N", 0.9936, 0.3274, 0.6143], ["Ga", 0.1656, 0.6656, 0.5702], ["Ga", 0.3329, 0.0003, 0.5701], ["Ga", 0.1676, 0.1673, 0.5705], ["Ga", 0.332, 0.4993, 0.5708], ["Ga", 0.4979, 0.8329, 0.5703], ["Ga", 0.5013, 0.3347, 0.5708], ["Ga", 0.6663, 0.6645, 0.571], ["Ga", 0.8346, 0.0014, 0.5696], ["Ga", 0.6665, 0.1684, 0.5709], ["Ga", 0.8328, 0.5006, 0.5711], ["Ga", 0.9997, 0.8333, 0.5704], ["Ga", 0.9997, 0.3325, 0.5707], ["N", 0.0, 0.5, 0.5566], ["N", 0.1667, 0.8333, 0.5566], ["N", 0.0, 0.0, 0.5566], ["N", 0.1667, 0.3333, 0.5566], ["N", 0.3333, 0.6667, 0.5566], ["N", 0.3333, 0.1667, 0.5566], ["N", 0.5, 0.5, 0.5566], ["N", 0.6667, 0.8333, 0.5566], ["N", 0.5, 0.0, 0.5566], ["N", 0.6667, 0.3333, 0.5566], ["N", 0.8333, 0.6667, 0.5566], ["N", 0.8333, 0.1667, 0.5566], ["Ga", 0.0, 0.5, 0.5127], ["Ga", 0.1667, 0.8333, 0.5127], ["Ga", 0.0, 0.0, 0.5127], ["Ga", 0.1667, 0.3333, 0.5127], ["Ga", 0.3333, 0.6667, 0.5127], ["Ga", 0.3333, 0.1667, 0.5127], ["Ga", 0.5, 0.5, 0.5127], ["Ga", 0.6667, 0.8333, 0.5127], ["Ga", 0.5, 0.0, 0.5127], ["Ga", 0.6667, 0.3333, 0.5127], ["Ga", 0.8333, 0.6667, 0.5127], ["Ga", 0.8333, 0.1667, 0.5127], ["N", 0.1667, 0.6667, 0.4984], ["N", 0.3333, 1.0, 0.4984], ["N", 0.1667, 0.1667, 0.4984], ["N", 0.3333, 0.5, 0.4984], ["N", 0.5, 0.8333, 0.4984], ["N", 0.5, 0.3333, 0.4984], ["N", 0.6667, 0.6667, 0.4984], ["N", 0.8333, 1.0, 0.4984], ["N", 0.6667, 0.1667, 0.4984], ["N", 0.8333, 0.5, 0.4984], ["N", 0.0, 0.8333, 0.4984], ["N", 1.0, 0.3333, 0.4984], ["Ga", 0.1667, 0.6667, 0.4545], ["Ga", 0.3333, 1.0, 0.4545], ["Ga", 0.1667, 0.1667, 0.4545], ["Ga", 0.3333, 0.5, 0.4545], ["Ga", 0.5, 0.8333, 0.4545], ["Ga", 0.5, 0.3333, 0.4545], ["Ga", 0.6667, 0.6667, 0.4545], ["Ga", 0.8333, 1.0, 0.4545], ["Ga", 0.6667, 0.1667, 0.4545], ["Ga", 0.8333, 0.5, 0.4545], ["Ga", 0.0, 0.8333, 0.4545], ["Ga", 1.0, 0.3333, 0.4545], ["N", 0.0, 0.5, 0.4401], ["N", 0.1667, 0.8333, 0.4401], ["N", 0.0, 0.0, 0.4401], ["N", 0.1667, 0.3333, 0.4401], ["N", 0.3333, 0.6667, 0.4401], ["N", 0.3333, 0.1667, 0.4401], ["N", 0.5, 0.5, 0.4401], ["N", 0.6667, 0.8333, 0.4401], ["N", 0.5, 0.0, 0.4401], ["N", 0.6667, 0.3333, 0.4401], ["N", 0.8333, 0.6667, 0.4401], ["N", 0.8333, 0.1667, 0.4401], ["Ga", 0.0, 0.5, 0.3963], ["Ga", 0.1667, 0.8333, 0.3963], ["Ga", 0.0, 0.0, 0.3963], ["Ga", 0.1667, 0.3333, 0.3963], ["Ga", 0.3333, 0.6667, 0.3963], ["Ga", 0.3333, 0.1667, 0.3963], ["Ga", 0.5, 0.5, 0.3963], ["Ga", 0.6667, 0.8333, 0.3963], ["Ga", 0.5, 0.0, 0.3963], ["Ga", 0.6667, 0.3333, 0.3963], ["Ga", 0.8333, 0.6667, 0.3963], ["Ga", 0.8333, 0.1667, 0.3963], ["N", 0.1667, 0.6667, 0.3819], ["N", 0.3333, 1.0, 0.3819], ["N", 0.1667, 0.1667, 0.3819], ["N", 0.3333, 0.5, 0.3819], ["N", 0.5, 0.8333, 0.3819], ["N", 0.5, 0.3333, 0.3819], ["N", 0.6667, 0.6667, 0.3819], ["N", 0.8333, 1.0, 0.3819], ["N", 0.6667, 0.1667, 0.3819], ["N", 0.8333, 0.5, 0.3819], ["N", 0.0, 0.8333, 0.3819], ["N", 1.0, 0.3333, 0.3819], ["H", 0.3333, 1.0, 0.359], ["H", 0.1667, 0.1667, 0.359], ["H", 0.3333, 0.5, 0.359], ["H", 0.5, 0.8333, 0.359], ["H", 0.6667, 0.6667, 0.359], ["H", 0.6667, 0.1667, 0.359], ["H", 0.8333, 0.5, 0.359], ["H", 0.0, 0.8333, 0.359], ["H", 1.0, 0.3333, 0.359], ["Ga", 0.0074, 0.5001, 0.0], ["Ga", 0.1682, 0.8301, 0.998], ["Ga", 0.9997, 0.9972, 0.0036], ["Ga", 0.1679, 0.3259, 0.9984], ["Ga", 0.3356, 0.6641, 0.9981], ["Ga", 0.3297, 0.1618, 0.0007], ["Ga", 0.5083, 0.5027, 0.9983], ["Ga", 0.6745, 0.8407, 0.9982], ["Ga", 0.4989, 0.9995, 0.9995], ["Ga", 0.6673, 0.3311, 0.9999], ["Ga", 0.8416, 0.6659, 0.0017], ["Ga", 0.8329, 0.1677, 0.0009], ["N", 0.1733, 0.6674, 0.0144], ["N", 0.3325, 0.9965, 0.0141], ["N", 0.1658, 0.1655, 0.0158], ["N", 0.3369, 0.4962, 0.012], ["N", 0.5022, 0.8319, 0.0129], ["N", 0.4985, 0.3328, 0.0135], ["N", 0.6727, 0.6706, 0.0132], ["N", 0.8326, 0.0018, 0.0158], ["N", 0.6629, 0.1653, 0.015], ["N", 0.8375, 0.4958, 0.0149], ["N", 0.0055, 0.8306, 0.0152], ["N", 0.0051, 0.3319, 0.0137], ["Ga", 0.168, 0.6673, 0.0578], ["Ga", 0.333, 0.9989, 0.0578], ["Ga", 0.1669, 0.1674, 0.0588], ["Ga", 0.3337, 0.4995, 0.0571], ["Ga", 0.5003, 0.8331, 0.0572], ["Ga", 0.4998, 0.3335, 0.0577], ["Ga", 0.6674, 0.6677, 0.0576], ["Ga", 0.8322, 0.9999, 0.0588], ["Ga", 0.6657, 0.1664, 0.0583], ["Ga", 0.834, 0.4988, 0.0583], ["Ga", 0.0015, 0.8325, 0.0586], ["Ga", 0.001, 0.3333, 0.0578], ["N", 0.0, 0.5, 0.0726], ["N", 0.1667, 0.8333, 0.0726], ["N", 0.0, 0.0, 0.0726], ["N", 0.1667, 0.3333, 0.0726], ["N", 0.3333, 0.6667, 0.0726], ["N", 0.3333, 0.1667, 0.0726], ["N", 0.5, 0.5, 0.0726], ["N", 0.6667, 0.8333, 0.0726], ["N", 0.5, 0.0, 0.0726], ["N", 0.6667, 0.3333, 0.0726], ["N", 0.8333, 0.6667, 0.0726], ["N", 0.8333, 0.1667, 0.0726], ["Ga", 0.0, 0.5, 0.1165], ["Ga", 0.1667, 0.8333, 0.1165], ["Ga", 0.0, 0.0, 0.1165], ["Ga", 0.1667, 0.3333, 0.1165], ["Ga", 0.3333, 0.6667, 0.1165], ["Ga", 0.3333, 0.1667, 0.1165], ["Ga", 0.5, 0.5, 0.1165], ["Ga", 0.6667, 0.8333, 0.1165], ["Ga", 0.5, 0.0, 0.1165], ["Ga", 0.6667, 0.3333, 0.1165], ["Ga", 0.8333, 0.6667, 0.1165], ["Ga", 0.8333, 0.1667, 0.1165], ["N", 0.1667, 0.6667, 0.1308], ["N", 0.3333, 1.0, 0.1308], ["N", 0.1667, 0.1667, 0.1308], ["N", 0.3333, 0.5, 0.1308], ["N", 0.5, 0.8333, 0.1308], ["N", 0.5, 0.3333, 0.1308], ["N", 0.6667, 0.6667, 0.1308], ["N", 0.8333, 1.0, 0.1308], ["N", 0.6667, 0.1667, 0.1308], ["N", 0.8333, 0.5, 0.1308], ["N", 0.0, 0.8333, 0.1308], ["N", 1.0, 0.3333, 0.1308], ["Ga", 0.1667, 0.6667, 0.1747], ["Ga", 0.3333, 1.0, 0.1747], ["Ga", 0.1667, 0.1667, 0.1747], ["Ga", 0.3333, 0.5, 0.1747], ["Ga", 0.5, 0.8333, 0.1747], ["Ga", 0.5, 0.3333, 0.1747], ["Ga", 0.6667, 0.6667, 0.1747], ["Ga", 0.8333, 1.0, 0.1747], ["Ga", 0.6667, 0.1667, 0.1747], ["Ga", 0.8333, 0.5, 0.1747], ["Ga", 0.0, 0.8333, 0.1747], ["Ga", 1.0, 0.3333, 0.1747], ["N", 0.0, 0.5, 0.1891], ["N", 0.1667, 0.8333, 0.1891], ["N", 0.0, 0.0, 0.1891], ["N", 0.1667, 0.3333, 0.1891], ["N", 0.3333, 0.6667, 0.1891], ["N", 0.3333, 0.1667, 0.1891], ["N", 0.5, 0.5, 0.1891], ["N", 0.6667, 0.8333, 0.1891], ["N", 0.5, 0.0, 0.1891], ["N", 0.6667, 0.3333, 0.1891], ["N", 0.8333, 0.6667, 0.1891], ["N", 0.8333, 0.1667, 0.1891], ["Ga", 0.0, 0.5, 0.233], ["Ga", 0.1667, 0.8333, 0.233], ["Ga", 0.0, 0.0, 0.233], ["Ga", 0.1667, 0.3333, 0.233], ["Ga", 0.3333, 0.6667, 0.233], ["Ga", 0.3333, 0.1667, 0.233], ["Ga", 0.5, 0.5, 0.233], ["Ga", 0.6667, 0.8333, 0.233], ["Ga", 0.5, 0.0, 0.233], ["Ga", 0.6667, 0.3333, 0.233], ["Ga", 0.8333, 0.6667, 0.233], ["Ga", 0.8333, 0.1667, 0.233], ["N", 0.1667, 0.6667, 0.2473], ["N", 0.3333, 1.0, 0.2473], ["N", 0.1667, 0.1667, 0.2473], ["N", 0.3333, 0.5, 0.2473], ["N", 0.5, 0.8333, 0.2473], ["N", 0.5, 0.3333, 0.2473], ["N", 0.6667, 0.6667, 0.2473], ["N", 0.8333, 1.0, 0.2473], ["N", 0.6667, 0.1667, 0.2473], ["N", 0.8333, 0.5, 0.2473], ["N", 0.0, 0.8333, 0.2473], ["N", 1.0, 0.3333, 0.2473], ["H", 0.3333, 1.0, 0.2702], ["H", 0.1667, 0.1667, 0.2702], ["H", 0.3333, 0.5, 0.2702], ["H", 0.5, 0.8333, 0.2702], ["H", 0.6667, 0.6667, 0.2702], ["H", 0.6667, 0.1667, 0.2702], ["H", 0.8333, 0.5, 0.2702], ["H", 0.0, 0.8333, 0.2702], ["H", 1.0, 0.3333, 0.2702], ["O", 0.1239, 0.2784, 0.6682], ["O", 0.7071, 0.7385, 0.9065], ["Hf", 0.8913, 0.9138, 0.9261], ["O", 0.8432, 0.631, 0.9604], ["O", 0.8769, 0.6902, 0.7588], ["Hf", 0.5126, 0.1389, 0.8737], ["O", 0.1033, 0.0754, 0.9146], ["Hf", 0.4287, 0.6065, 0.8098], ["O", 0.2369, 0.2913, 0.7832], ["O", 0.1153, 0.7453, 0.7835], ["O", 0.4852, 0.806, 0.8158], ["O", 0.5499, 0.5386, 0.7929], ["O", 0.1975, 0.1652, 0.8551], ["O", 0.8714, 0.7175, 0.6708], ["Hf", 0.3721, 0.5792, 0.7025], ["O", 0.349, 0.6466, 0.9563], ["O", 0.2511, 0.1278, 0.7125], ["O", 0.7789, 0.2702, 0.7133], ["O", 0.4332, 0.4753, 0.6691], ["O", 0.7682, 0.0331, 0.794], ["Hf", 0.154, 0.3848, 0.7616], ["O", 0.3657, 0.5347, 0.905], ["Hf", 0.3251, 0.8581, 0.9283], ["O", 0.4863, 0.9907, 0.9573], ["O", 0.9907, 0.8002, 0.9117], ["O", 0.9958, 0.209, 0.7335], ["Hf", 0.99, 0.6137, 0.9264], ["O", 0.4437, 0.2411, 0.802], ["Hf", 0.6723, 0.0379, 0.9331], ["Hf", 0.8114, 0.6748, 0.8781], ["O", 0.5671, 0.5401, 0.9549], ["Si", 0.2247, 0.195, 0.9378], ["O", 0.9609, 0.9649, 0.9648], ["O", 0.4666, 0.0626, 0.7219], ["O", 0.7392, 0.8333, 0.6949], ["Hf", 0.834, 0.1963, 0.7598], ["O", 0.2871, 0.5647, 0.7795], ["Si", 0.6582, 0.8371, 0.726], ["O", 0.4465, 0.9729, 0.8466], ["O", 0.32, 0.9896, 0.8966], ["O", 0.1646, 0.802, 0.9567], ["Hf", 0.3163, 0.3559, 0.8776], ["Hf", 0.2749, 0.8321, 0.8189], ["O", 0.0113, 0.031, 0.8035], ["O", 0.1777, 0.3067, 0.9545], ["O", 0.273, 0.1216, 0.962], ["Hf", 0.3116, 0.9969, 0.6923], ["O", 0.9878, 0.9953, 0.6685], ["Hf", 0.1266, 0.9733, 0.8767], ["Hf", 0.1177, 0.6452, 0.6972], ["O", 0.5022, 0.7836, 0.7124], ["O", 0.6471, 0.2174, 0.8351], ["Hf", 0.4584, 0.1496, 0.7642], ["O", 0.5305, 0.5443, 0.7199], ["Hf", 0.9173, 0.2443, 0.884], ["Si", 0.8321, 0.4126, 0.6929], ["O", 0.6763, 0.8597, 0.9555], ["Si", 0.9201, 0.103, 0.8127], ["O", 0.3541, 0.2832, 0.9155], ["Hf", 0.6251, 0.3901, 0.824], ["Hf", 0.0749, 0.8646, 0.7547], ["Hf", 0.6384, 0.0743, 0.6985], ["O", 0.8932, 0.5287, 0.8224], ["Hf", 0.5208, 0.6887, 0.9283], ["O", 0.6848, 0.566, 0.8461], ["O", 0.1972, 0.9475, 0.8341], ["O", 0.6791, 0.7634, 0.754], ["O", 0.9645, 0.6131, 0.8761], ["O", 0.1898, 0.6659, 0.9109], ["O", 0.966, 0.412, 0.7608], ["O", 0.2672, 0.3644, 0.72], ["O", 0.765, 0.1007, 0.666], ["O", 0.8405, 0.0526, 0.9091], ["Hf", 0.9283, 0.5533, 0.7791], ["O", 0.6949, 0.3746, 0.672], ["O", 0.1255, 0.3225, 0.8935], ["O", 0.2353, 0.04, 0.7707], ["O", 0.9696, 0.3849, 0.8518], ["O", 0.6784, 0.1612, 0.8968], ["O", 0.9834, 0.9203, 0.7195], ["O", 0.531, 0.3287, 0.738], ["O", 0.987, 0.2499, 0.7925], ["O", 0.6546, 0.3538, 0.9594], ["O", 0.1772, 0.8262, 0.7224], ["O", 0.9712, 0.4691, 0.6691], ["O", 0.6488, 0.1688, 0.7739], ["O", 0.1639, 0.6455, 0.8373], ["Hf", 0.2227, 0.1424, 0.8097], ["Hf", 0.5899, 0.0253, 0.812], ["O", 0.9328, 0.8723, 0.8633], ["O", 0.196, 0.5558, 0.7225], ["O", 0.4169, 0.9651, 0.7867], ["O", 0.9158, 0.549, 0.7142], ["O", 0.7554, 0.5187, 0.9123], ["Hf", 0.6529, 0.5644, 0.7563], ["Hf", 0.4248, 0.3349, 0.7032], ["Hf", 0.1696, 0.4761, 0.9273], ["O", 0.3844, 0.1829, 0.6671], ["O", 0.8001, 0.1685, 0.9614], ["O", 0.4859, 0.2987, 0.8619], ["O", 0.0478, 0.5164, 0.9598], ["O", 0.9689, 0.4144, 0.9113], ["O", 0.4739, 0.9915, 0.6685], ["Hf", 0.0903, 0.1609, 0.7027], ["O", 0.353, 0.4757, 0.8421], ["O", 0.8877, 0.1176, 0.8467], ["O", 0.7168, 0.4431, 0.7806], ["Si", 0.0046, 0.5418, 0.8487], ["Si", 0.6926, 0.5032, 0.9462], ["Si", 0.8921, 0.852, 0.6891], ["O", 0.7154, 0.0064, 0.7314], ["O", 0.1771, 0.8228, 0.6673], ["O", 0.282, 0.6379, 0.6692], ["O", 0.4997, 0.8488, 0.9119]]}, "structure_after_r2scan": {"lattice_angstrom": [[9.567, 5.524, 0.0], [-9.567, 5.524, 0.0], [0.0, 0.0, 44.59]], "sites_fractional": [["Ga", 0.994, 0.4947, 0.6281], ["Ga", 0.1647, 0.8324, 0.6271], ["Ga", 0.0028, 0.0044, 0.6271], ["Ga", 0.1617, 0.3305, 0.6301], ["Ga", 0.3225, 0.6628, 0.6295], ["Ga", 0.3395, 0.1722, 0.6279], ["Ga", 0.4884, 0.4982, 0.6301], ["Ga", 0.6657, 0.8363, 0.6242], ["Ga", 0.497, 0.0033, 0.6285], ["Ga", 0.6672, 0.341, 0.6308], ["Ga", 0.837, 0.6746, 0.631], ["Ga", 0.8269, 0.1643, 0.6291], ["N", 0.1593, 0.6629, 0.6139], ["N", 0.331, 0.0007, 0.6137], ["N", 0.1702, 0.1689, 0.6143], ["N", 0.3251, 0.4994, 0.6144], ["N", 0.4957, 0.8322, 0.6159], ["N", 0.504, 0.3418, 0.6147], ["N", 0.6632, 0.6662, 0.6169], ["N", 0.8328, 0.0003, 0.6137], ["N", 0.6626, 0.1721, 0.6148], ["N", 0.8325, 0.5067, 0.6155], ["N", 0.9997, 0.8363, 0.6139], ["N", 0.9942, 0.3291, 0.6147], ["Ga", 0.1655, 0.6658, 0.5706], ["Ga", 0.3329, 0.0004, 0.5705], ["Ga", 0.1678, 0.1676, 0.5709], ["Ga", 0.3318, 0.4994, 0.5712], ["Ga", 0.498, 0.833, 0.5708], ["Ga", 0.5014, 0.3347, 0.5712], ["Ga", 0.6663, 0.6649, 0.5714], ["Ga", 0.8343, 0.0013, 0.57], ["Ga", 0.6662, 0.1682, 0.5713], ["Ga", 0.833, 0.5008, 0.5715], ["Ga", 0.9999, 0.8333, 0.5707], ["Ga", 0.9998, 0.3328, 0.5711], ["N", 0.0, 0.5, 0.5566], ["N", 0.1667, 0.8333, 0.5566], ["N", 0.0, 0.0, 0.5566], ["N", 0.1667, 0.3333, 0.5566], ["N", 0.3333, 0.6667, 0.5566], ["N", 0.3333, 0.1667, 0.5566], ["N", 0.5, 0.5, 0.5566], ["N", 0.6667, 0.8333, 0.5566], ["N", 0.5, 0.0, 0.5566], ["N", 0.6667, 0.3333, 0.5566], ["N", 0.8333, 0.6667, 0.5566], ["N", 0.8333, 0.1667, 0.5566], ["Ga", 0.0, 0.5, 0.5127], ["Ga", 0.1667, 0.8333, 0.5127], ["Ga", 0.0, 0.0, 0.5127], ["Ga", 0.1667, 0.3333, 0.5127], ["Ga", 0.3333, 0.6667, 0.5127], ["Ga", 0.3333, 0.1667, 0.5127], ["Ga", 0.5, 0.5, 0.5127], ["Ga", 0.6667, 0.8333, 0.5127], ["Ga", 0.5, 0.0, 0.5127], ["Ga", 0.6667, 0.3333, 0.5127], ["Ga", 0.8333, 0.6667, 0.5127], ["Ga", 0.8333, 0.1667, 0.5127], ["N", 0.1667, 0.6667, 0.4984], ["N", 0.3333, 1.0, 0.4984], ["N", 0.1667, 0.1667, 0.4984], ["N", 0.3333, 0.5, 0.4984], ["N", 0.5, 0.8333, 0.4984], ["N", 0.5, 0.3333, 0.4984], ["N", 0.6667, 0.6667, 0.4984], ["N", 0.8333, 1.0, 0.4984], ["N", 0.6667, 0.1667, 0.4984], ["N", 0.8333, 0.5, 0.4984], ["N", 0.0, 0.8333, 0.4984], ["N", 1.0, 0.3333, 0.4984], ["Ga", 0.1667, 0.6667, 0.4545], ["Ga", 0.3333, 1.0, 0.4545], ["Ga", 0.1667, 0.1667, 0.4545], ["Ga", 0.3333, 0.5, 0.4545], ["Ga", 0.5, 0.8333, 0.4545], ["Ga", 0.5, 0.3333, 0.4545], ["Ga", 0.6667, 0.6667, 0.4545], ["Ga", 0.8333, 1.0, 0.4545], ["Ga", 0.6667, 0.1667, 0.4545], ["Ga", 0.8333, 0.5, 0.4545], ["Ga", 0.0, 0.8333, 0.4545], ["Ga", 1.0, 0.3333, 0.4545], ["N", 0.0, 0.5, 0.4401], ["N", 0.1667, 0.8333, 0.4401], ["N", 0.0, 0.0, 0.4401], ["N", 0.1667, 0.3333, 0.4401], ["N", 0.3333, 0.6667, 0.4401], ["N", 0.3333, 0.1667, 0.4401], ["N", 0.5, 0.5, 0.4401], ["N", 0.6667, 0.8333, 0.4401], ["N", 0.5, 0.0, 0.4401], ["N", 0.6667, 0.3333, 0.4401], ["N", 0.8333, 0.6667, 0.4401], ["N", 0.8333, 0.1667, 0.4401], ["Ga", 0.0, 0.5, 0.3963], ["Ga", 0.1667, 0.8333, 0.3963], ["Ga", 0.0, 0.0, 0.3963], ["Ga", 0.1667, 0.3333, 0.3963], ["Ga", 0.3333, 0.6667, 0.3963], ["Ga", 0.3333, 0.1667, 0.3963], ["Ga", 0.5, 0.5, 0.3963], ["Ga", 0.6667, 0.8333, 0.3963], ["Ga", 0.5, 0.0, 0.3963], ["Ga", 0.6667, 0.3333, 0.3963], ["Ga", 0.8333, 0.6667, 0.3963], ["Ga", 0.8333, 0.1667, 0.3963], ["N", 0.1667, 0.6667, 0.3819], ["N", 0.3333, 1.0, 0.3819], ["N", 0.1667, 0.1667, 0.3819], ["N", 0.3333, 0.5, 0.3819], ["N", 0.5, 0.8333, 0.3819], ["N", 0.5, 0.3333, 0.3819], ["N", 0.6667, 0.6667, 0.3819], ["N", 0.8333, 1.0, 0.3819], ["N", 0.6667, 0.1667, 0.3819], ["N", 0.8333, 0.5, 0.3819], ["N", 0.0, 0.8333, 0.3819], ["N", 1.0, 0.3333, 0.3819], ["H", 0.3333, 1.0, 0.359], ["H", 0.1667, 0.1667, 0.359], ["H", 0.3333, 0.5, 0.359], ["H", 0.5, 0.8333, 0.359], ["H", 0.6667, 0.6667, 0.359], ["H", 0.6667, 0.1667, 0.359], ["H", 0.8333, 0.5, 0.359], ["H", 0.0, 0.8333, 0.359], ["H", 1.0, 0.3333, 0.359], ["Ga", 0.0082, 0.5003, 0.0005], ["Ga", 0.17, 0.8307, 0.9987], ["Ga", 0.9999, 0.9966, 0.0034], ["Ga", 0.1692, 0.326, 0.999], ["Ga", 0.3365, 0.6644, 0.9986], ["Ga", 0.3308, 0.1619, 0.0015], ["Ga", 0.5089, 0.5027, 0.9988], ["Ga", 0.6746, 0.8401, 0.9988], ["Ga", 0.5001, 0.9995, 0.9999], ["Ga", 0.668, 0.3313, 0.0006], ["Ga", 0.8422, 0.666, 0.0019], ["Ga", 0.8338, 0.1677, 0.0015], ["N", 0.1741, 0.6673, 0.0149], ["N", 0.334, 0.997, 0.0146], ["N", 0.1657, 0.1645, 0.016], ["N", 0.3377, 0.4963, 0.0125], ["N", 0.503, 0.8321, 0.0134], ["N", 0.4992, 0.3332, 0.014], ["N", 0.6736, 0.6706, 0.0135], ["N", 0.8337, 0.0016, 0.0159], ["N", 0.6638, 0.1656, 0.0152], ["N", 0.8385, 0.496, 0.0152], ["N", 0.0062, 0.8305, 0.0154], ["N", 0.0064, 0.3322, 0.014], ["Ga", 0.1681, 0.6673, 0.058], ["Ga", 0.3332, 0.9989, 0.058], ["Ga", 0.1665, 0.1672, 0.0589], ["Ga", 0.3338, 0.4995, 0.0572], ["Ga", 0.5003, 0.8331, 0.0574], ["Ga", 0.4998, 0.3336, 0.0579], ["Ga", 0.6675, 0.6678, 0.0577], ["Ga", 0.8324, 0.9999, 0.0587], ["Ga", 0.6656, 0.1664, 0.0584], ["Ga", 0.8342, 0.499, 0.0584], ["Ga", 0.0015, 0.8326, 0.0586], ["Ga", 0.0012, 0.3333, 0.0579], ["N", 0.0, 0.5, 0.0726], ["N", 0.1667, 0.8333, 0.0726], ["N", 0.0, 0.0, 0.0726], ["N", 0.1667, 0.3333, 0.0726], ["N", 0.3333, 0.6667, 0.0726], ["N", 0.3333, 0.1667, 0.0726], ["N", 0.5, 0.5, 0.0726], ["N", 0.6667, 0.8333, 0.0726], ["N", 0.5, 0.0, 0.0726], ["N", 0.6667, 0.3333, 0.0726], ["N", 0.8333, 0.6667, 0.0726], ["N", 0.8333, 0.1667, 0.0726], ["Ga", 0.0, 0.5, 0.1165], ["Ga", 0.1667, 0.8333, 0.1165], ["Ga", 0.0, 0.0, 0.1165], ["Ga", 0.1667, 0.3333, 0.1165], ["Ga", 0.3333, 0.6667, 0.1165], ["Ga", 0.3333, 0.1667, 0.1165], ["Ga", 0.5, 0.5, 0.1165], ["Ga", 0.6667, 0.8333, 0.1165], ["Ga", 0.5, 0.0, 0.1165], ["Ga", 0.6667, 0.3333, 0.1165], ["Ga", 0.8333, 0.6667, 0.1165], ["Ga", 0.8333, 0.1667, 0.1165], ["N", 0.1667, 0.6667, 0.1308], ["N", 0.3333, 1.0, 0.1308], ["N", 0.1667, 0.1667, 0.1308], ["N", 0.3333, 0.5, 0.1308], ["N", 0.5, 0.8333, 0.1308], ["N", 0.5, 0.3333, 0.1308], ["N", 0.6667, 0.6667, 0.1308], ["N", 0.8333, 1.0, 0.1308], ["N", 0.6667, 0.1667, 0.1308], ["N", 0.8333, 0.5, 0.1308], ["N", 0.0, 0.8333, 0.1308], ["N", 1.0, 0.3333, 0.1308], ["Ga", 0.1667, 0.6667, 0.1747], ["Ga", 0.3333, 1.0, 0.1747], ["Ga", 0.1667, 0.1667, 0.1747], ["Ga", 0.3333, 0.5, 0.1747], ["Ga", 0.5, 0.8333, 0.1747], ["Ga", 0.5, 0.3333, 0.1747], ["Ga", 0.6667, 0.6667, 0.1747], ["Ga", 0.8333, 1.0, 0.1747], ["Ga", 0.6667, 0.1667, 0.1747], ["Ga", 0.8333, 0.5, 0.1747], ["Ga", 0.0, 0.8333, 0.1747], ["Ga", 1.0, 0.3333, 0.1747], ["N", 0.0, 0.5, 0.1891], ["N", 0.1667, 0.8333, 0.1891], ["N", 0.0, 0.0, 0.1891], ["N", 0.1667, 0.3333, 0.1891], ["N", 0.3333, 0.6667, 0.1891], ["N", 0.3333, 0.1667, 0.1891], ["N", 0.5, 0.5, 0.1891], ["N", 0.6667, 0.8333, 0.1891], ["N", 0.5, 0.0, 0.1891], ["N", 0.6667, 0.3333, 0.1891], ["N", 0.8333, 0.6667, 0.1891], ["N", 0.8333, 0.1667, 0.1891], ["Ga", 0.0, 0.5, 0.233], ["Ga", 0.1667, 0.8333, 0.233], ["Ga", 0.0, 0.0, 0.233], ["Ga", 0.1667, 0.3333, 0.233], ["Ga", 0.3333, 0.6667, 0.233], ["Ga", 0.3333, 0.1667, 0.233], ["Ga", 0.5, 0.5, 0.233], ["Ga", 0.6667, 0.8333, 0.233], ["Ga", 0.5, 0.0, 0.233], ["Ga", 0.6667, 0.3333, 0.233], ["Ga", 0.8333, 0.6667, 0.233], ["Ga", 0.8333, 0.1667, 0.233], ["N", 0.1667, 0.6667, 0.2473], ["N", 0.3333, 1.0, 0.2473], ["N", 0.1667, 0.1667, 0.2473], ["N", 0.3333, 0.5, 0.2473], ["N", 0.5, 0.8333, 0.2473], ["N", 0.5, 0.3333, 0.2473], ["N", 0.6667, 0.6667, 0.2473], ["N", 0.8333, 1.0, 0.2473], ["N", 0.6667, 0.1667, 0.2473], ["N", 0.8333, 0.5, 0.2473], ["N", 0.0, 0.8333, 0.2473], ["N", 1.0, 0.3333, 0.2473], ["H", 0.3333, 1.0, 0.2702], ["H", 0.1667, 0.1667, 0.2702], ["H", 0.3333, 0.5, 0.2702], ["H", 0.5, 0.8333, 0.2702], ["H", 0.6667, 0.6667, 0.2702], ["H", 0.6667, 0.1667, 0.2702], ["H", 0.8333, 0.5, 0.2702], ["H", 0.0, 0.8333, 0.2702], ["H", 1.0, 0.3333, 0.2702], ["O", 0.1282, 0.2875, 0.6693], ["O", 0.7102, 0.738, 0.9073], ["Hf", 0.898, 0.9149, 0.9252], ["O", 0.8437, 0.628, 0.9609], ["O", 0.8786, 0.6975, 0.76], ["Hf", 0.5142, 0.1377, 0.8749], ["O", 0.1096, 0.0756, 0.9153], ["Hf", 0.4136, 0.6054, 0.8107], ["O", 0.2401, 0.3055, 0.7869], ["O", 0.1128, 0.751, 0.7847], ["O", 0.4762, 0.8063, 0.8163], ["O", 0.5402, 0.5566, 0.7905], ["O", 0.2021, 0.1679, 0.8559], ["O", 0.8691, 0.7209, 0.6714], ["Hf", 0.3688, 0.5778, 0.7028], ["O", 0.3517, 0.6472, 0.9571], ["O", 0.2508, 0.131, 0.7134], ["O", 0.7813, 0.2773, 0.7147], ["O", 0.4357, 0.4772, 0.6696], ["O", 0.7666, 0.0305, 0.794], ["Hf", 0.15, 0.3874, 0.7633], ["O", 0.3672, 0.5322, 0.9064], ["Hf", 0.3266, 0.8564, 0.9288], ["O", 0.4874, 0.989, 0.958], ["O", 0.9958, 0.7971, 0.9123], ["O", 0.9952, 0.2085, 0.7347], ["Hf", 0.9893, 0.6096, 0.9266], ["O", 0.4474, 0.2466, 0.8031], ["Hf", 0.6739, 0.0365, 0.9336], ["Hf", 0.8133, 0.6743, 0.8784], ["O", 0.5686, 0.5416, 0.9559], ["Si", 0.2289, 0.1963, 0.9384], ["O", 0.9575, 0.9581, 0.9648], ["O", 0.4676, 0.0689, 0.7226], ["O", 0.7392, 0.844, 0.693], ["Hf", 0.8325, 0.1976, 0.7604], ["O", 0.2582, 0.5652, 0.784], ["Si", 0.6578, 0.8425, 0.7246], ["O", 0.4474, 0.9753, 0.847], ["O", 0.3225, 0.9909, 0.8976], ["O", 0.1706, 0.8038, 0.9579], ["Hf", 0.3228, 0.3571, 0.8787], ["Hf", 0.2771, 0.8336, 0.8186], ["O", 0.0137, 0.0333, 0.804], ["O", 0.1807, 0.3065, 0.9555], ["O", 0.2737, 0.1214, 0.9629], ["Hf", 0.3108, 0.9996, 0.6935], ["O", 0.9924, 0.0004, 0.6686], ["Hf", 0.1333, 0.975, 0.877], ["Hf", 0.1192, 0.6502, 0.6985], ["O", 0.4983, 0.7804, 0.7129], ["O", 0.6528, 0.2172, 0.8371], ["Hf", 0.4613, 0.155, 0.7652], ["O", 0.527, 0.547, 0.7205], ["Hf", 0.9222, 0.2439, 0.8844], ["Si", 0.8342, 0.4169, 0.6936], ["O", 0.6721, 0.8574, 0.9566], ["Si", 0.9178, 0.1009, 0.8129], ["O", 0.3608, 0.2868, 0.917], ["Hf", 0.6319, 0.3867, 0.8257], ["Hf", 0.0735, 0.8707, 0.756], ["Hf", 0.6397, 0.0858, 0.6986], ["O", 0.8971, 0.5231, 0.8228], ["Hf", 0.5237, 0.6895, 0.9286], ["O", 0.6887, 0.5649, 0.8461], ["O", 0.2008, 0.95, 0.8349], ["O", 0.6908, 0.7749, 0.7519], ["O", 0.9601, 0.6051, 0.8767], ["O", 0.1899, 0.6634, 0.9119], ["O", 0.9615, 0.4121, 0.7618], ["O", 0.2665, 0.3655, 0.7216], ["O", 0.7713, 0.1119, 0.667], ["O", 0.8448, 0.0544, 0.9102], ["Hf", 0.9269, 0.5574, 0.7795], ["O", 0.6949, 0.3718, 0.6727], ["O", 0.1282, 0.3183, 0.8949], ["O", 0.2383, 0.0472, 0.7716], ["O", 0.9845, 0.3882, 0.8527], ["O", 0.6782, 0.1604, 0.8983], ["O", 0.9807, 0.9239, 0.7198], ["O", 0.5329, 0.3344, 0.7389], ["O", 0.9829, 0.2493, 0.7933], ["O", 0.6539, 0.3541, 0.9603], ["O", 0.1768, 0.8303, 0.7237], ["O", 0.9724, 0.4724, 0.67], ["O", 0.6523, 0.1776, 0.7758], ["O", 0.168, 0.6549, 0.8399], ["Hf", 0.2264, 0.1483, 0.8106], ["Hf", 0.5908, 0.0265, 0.8127], ["O", 0.9352, 0.8763, 0.866], ["O", 0.1971, 0.5607, 0.7239], ["O", 0.4203, 0.9723, 0.7873], ["O", 0.916, 0.5535, 0.7149], ["O", 0.7528, 0.5177, 0.9127], ["Hf", 0.6528, 0.5737, 0.7568], ["Hf", 0.4261, 0.3386, 0.7043], ["Hf", 0.1714, 0.475, 0.9276], ["O", 0.384, 0.1846, 0.6679], ["O", 0.8003, 0.1658, 0.9622], ["O", 0.4901, 0.2998, 0.8632], ["O", 0.0494, 0.5149, 0.9604], ["O", 0.9687, 0.4099, 0.9122], ["O", 0.4736, 0.994, 0.6692], ["Hf", 0.0913, 0.1659, 0.7035], ["O", 0.3652, 0.4855, 0.8449], ["O", 0.8833, 0.1141, 0.847], ["O", 0.7154, 0.4551, 0.7823], ["Si", 0.009, 0.5413, 0.8494], ["Si", 0.6919, 0.5025, 0.9465], ["Si", 0.8921, 0.8581, 0.689], ["O", 0.7089, 0.0099, 0.731], ["O", 0.1765, 0.8257, 0.6681], ["O", 0.2799, 0.639, 0.6697], ["O", 0.5012, 0.8482, 0.9124]]}, "definitions": "The barrier for holes is the channel's valence edge less the insulator's, and that for electrons is the insulator's conduction edge less the channel's. By our own rule, the glass's valence edge passes over one filled level for every 20 anions, which in oxides usually puts it 0.2 to 0.7 eV under the highest, and with nitrogen can put it further. Its conduction edge passes over up to as many empty levels that are spread over fewer than ten atoms.", "notes_on_the_results": {"known_limit": "Against 12 measured cases on GaN and SiC, ten of this method's conduction edges were within about 0.8 eV, as often high as low. MgO's was about 3 eV too low, and that of an oxide of Al and Ti 1.5 eV too high. So a change in the barrier for electrons between insulators was no better than predicting none. "}, "run_times": ["r²SCAN and HSE06 on the channel's crystal (4 atoms): 11 s on 16 vCPUs (Intel Xeon).", "melt, quench and vibrations of the glass with PET-MAD, 6 runs (105 atoms): 2,193 to 2,435 s each on 4 vCPUs (AMD EPYC).", "r²SCAN relaxation of the glass in the DFT code, 6 runs (105 atoms): 224 to 977 s each on 16 vCPUs (AMD EPYC, Intel Xeon).", "levels of the glass in the DFT code, once with HSE06 and twice with dielectric-dependent PBE0, 6 runs (105 atoms): 405 to 776 s each on 16 vCPUs (AMD EPYC, Intel Xeon).", "melt and quench of the insulator on the channel with PET-MAD, 10 runs (282 atoms): 872 to 2,160 s each on 16 vCPUs (AMD EPYC, Intel Xeon).", "r²SCAN relaxation of the stack in the DFT code, 10 runs (372 atoms): 376 to 1,390 s each on 16 vCPUs (AMD EPYC, Intel Xeon)."]}